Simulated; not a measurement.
{"formula": "SrSO4", "space_group": "Pnma", "property": "lattice thermal conductivity", "of": {"temperature_K": 600}, "method": {"name": "the phonons' Boltzmann equation by relaxation times, with three-phonon and isotope scattering, and wave-like tunnelling between branches, on forces from r²SCAN", "program": "The DFT code and phono3py 4.13, with our own scripts for the force constants", "known_error": "In our tests near 300 K, some in PBEsol, crystals that were too anharmonic for this method or had imaginary modes came out at 0.3 to 4 times the measured value."}, "notes": ["An element's sites are numbered in the order in which the structure lists them.", "Wavevectors q are in the reciprocal axes of the conventional cell.", "The remaining notes are on the crystal's structure and ground state.", "The gap in r²SCAN is typically 20 to 30% too narrow, by our tests."], "caution": "Some of these results are doubtful; see the notes after them.", "structure": {"cell": {"a": 8.361, "b": 5.353, "c": 6.883}, "sites": [["Sr", "4c", 0.1838, 0.25, 0.1572], ["S", "4c", 0.0629, 0.25, 0.6842], ["O", "4c", 0.1952, 0.25, 0.542], ["O", "4c", 0.4057, 0.25, 0.9095], ["O", "8d", 0.0781, 0.0249, 0.8104]], "relaxed_in": "r²SCAN", "starting_structure": "a measured one from the Crystallography Open Database"}, "values": {"conductivity_W_per_m_K": null}, "ground_state": {"method": "r²SCAN", "program": "dft", "energy_above_hull_meV_per_atom": 0, "magnetic_order": "none"}, "notes_on_the_results": {"notes": ["The conductivity isn't settled, since the fitted force constants give imaginary phonons, among them one of 9i cm⁻¹ at q = (0, 0, 1/7) (in the Brillouin zone of Pnma), moving the atoms mostly along b, with 65% of its kinetic energy on Sr and 31% on O (15% on O3 and 12% on O2), which may be the fit's error or a real instability.", "With the imaginary modes simply left out, phono3py gives 0.86 W/(m K) at 600 K, as a mean over directions, with principal values from 0.82 to 0.89. That is by relaxation times and tunnelling, and without four-phonon scattering. It may be far off, and counts as no value. In our test in DFT, five real crystals with modes of up to 110i cm⁻¹ came out at 0.3 to 1.9 times their measured conductivities.", "Its harmonic spectrum, by frozen waves, leaves it unsettled whether any mode is imaginary. The lowest came out at 13i cm⁻¹ at q = (0, 0, 1/8)."]}, "run_times": {"this_property": ["Drawing of randomly displaced supercells: 2 s on 4 vCPUs (Intel Xeon).", "r²SCAN single point, 62 runs: from 7 s (72 atoms, 4 k-points) to 31 s (120 atoms, 2×2×2 k-mesh) on 16 vCPUs (AMD EPYC), summing to 14 min.", "r²SCAN DFPT permittivity and Born charges with their ground state (24 atoms, 36 k-points, further k-points of its own for the field's response): 15 s on 16 vCPUs (AMD EPYC).", "phono3py, harmonic phonons, after a fit of force constants to given forces (24 atoms, 245 q-points): 86 s on 16 vCPUs (Intel Xeon).", "phono3py, phonon Boltzmann transport by relaxation times with three-phonon scattering, after a fit of force constants to given forces (24 atoms, 245 q-points): 3.1 min on 16 vCPUs (Intel Xeon).", "Together these used 4.9 vCPU-hours."]}}